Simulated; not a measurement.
{"formula": "Sr2NiPdGa4", "space_group": "Amm2", "property": "electric field gradients and quadrupole couplings", "method": {"name": "r²SCAN", "program": "our DFT code", "known_error": "In our tests on 74 crystals, 83 quadrupole couplings of various elements lay typically 10% from the measured ones, and within 25% four times in five, though small ones can be far off."}, "notes": ["The gradients are for atoms at rest. Vzz is the tensor's principal value of largest size. A coupling is the size of eQVzz/h, for the isotope's tabulated quadrupole moment Q (Stone, IAEA, INDC(NDS)-0833, 2021). A site's number counts its element's sites in the structure's order.", "The gradient at Pd is what is left of large parts that cancel. In our repeats of gradients over 0.3 × 10²¹ V/m² that passed our other checks, our DFT code's and VASP's sizes differed by over a quarter at 3 of 36 sites of Pd and 12 of 55 of Pt.", "The gradient at Ni is less sure than the known error says. In our repeats of gradients over 0.3 × 10²¹ V/m² that passed our other checks, our DFT code's and VASP's sizes differed by over a quarter at 17 of 48 sites of Ni and 12 of 44 of Ir, against 4% of all others."], "caution": "Some of these results are doubtful; see the notes after them.", "structure": {"cell": {"a": 7.306, "b": 4.1, "c": 11.193}, "sites": [["Sr", "2a", 0, 0, 0], ["Sr", "2b", 0.5, 0, 0.0966], ["Ni", "2a", 0, 0, 0.2687], ["Pd", "2b", 0.5, 0, 0.8249], ["Ga", "4c", 0.179, 0, 0.722], ["Ga", "4c", 0.2939, 0, 0.3686]], "relaxed_in": "r²SCAN", "starting_structure": "a calculated one from the Open Quantum Materials Database"}, "values": {"sites": {"Sr1": {"Vzz_1e21_V_per_m2": 6.87, "asymmetry": 0.89, "isotope": "87Sr", "quadrupole_coupling_size_MHz": 50.6, "highest_NQR_line_MHz": 7.87}, "Sr2": {"Vzz_1e21_V_per_m2": -5.39, "asymmetry": 0.88, "isotope": "87Sr", "quadrupole_coupling_size_MHz": 39.8, "highest_NQR_line_MHz": 6.19}, "Ni": {"Vzz_1e21_V_per_m2": -2.93, "asymmetry": 0.56, "isotope": "61Ni", "quadrupole_coupling_size_MHz": 11.5, "highest_NQR_line_MHz": 6.04}, "Pd": {"Vzz_1e21_V_per_m2": 8.11, "asymmetry": 0.18, "isotope": "105Pd", "quadrupole_coupling_size_MHz": 129, "highest_NQR_line_MHz": 38.6}, "Ga1": {"Vzz_1e21_V_per_m2": 7.19, "asymmetry": 0.38, "Vzz_axis": "along c", "isotope": "69Ga", "quadrupole_coupling_size_MHz": 29.7, "highest_NQR_line_MHz": 15.2}, "Ga2": {"Vzz_1e21_V_per_m2": 6.39, "asymmetry": 0.39, "Vzz_axis": "at 73° to its shortest bond (to Ni)", "isotope": "69Ga", "quadrupole_coupling_size_MHz": 26.4, "highest_NQR_line_MHz": 13.5}}}, "ground_state": {"method": "r²SCAN", "program": "our DFT code", "energy_above_hull_meV_per_atom": 35, "magnetic_order": "none"}, "notes_on_the_results": {"notes": ["By Löwdin's projections, Ga1's p orbital along the axis of Vzz holds 0.71 electrons, and the two across it 0.79 each on average; Ga2's p orbital along the axis of Vzz holds 0.70 electrons, and the two across it 0.75 each on average. These counts move charge from anions to cations, so they compare only between sites with like neighbours, and to about 0.03 electron. In our tests an imbalance of under 0.2 electron followed the gradient poorly.", "At Sr1, Sr2, Ni and Pd, a coarser mesh of k-points may change the gradient by up to a quarter, or by 0.04 × 10²¹ V/m² where it is small.", "Where the asymmetry is near 1, Vzz's sign and axis say little."]}, "run_times": {"this_property": ["Our DFT code, r²SCAN single point with electric field gradients, 2 runs (8 atoms): 24 s (1,152 k-points) and 40 s (2,400 k-points) on 16 vCPUs (AMD EPYC).", "Our DFT code, r²SCAN single point (8 atoms, 540 k-points): 59 s on 4 vCPUs (AMD EPYC).", "Together these used 21 vCPU-minutes."]}}